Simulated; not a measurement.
{"formula": "Ca2Al2O5", "space_group": "Ima2", "property": "Seebeck coefficient against doping and temperature", "of": {"carriers": "holes"}, "method": {"name": "Boltzmann equation at a constant relaxation time, on HSE06's bands with spin–orbit coupling, as our own script fitted them to its levels and r²SCAN's", "program": "The DFT code and BoltzTraP2 26.3.1", "known_error": "In our only tests with gaps over 1 eV in r²SCAN, on three oxides and TiCoSb, whose gaps reach 2.2 eV, it fell short of all 14 measured coefficients, typically by a third."}, "notes": ["BoltzTraP2 interpolated the bands from 191 k-points that symmetry leaves distinct, and misses further points near the edges by about 1 meV.", "Each mass is that of one parabolic band with as many holes and the same conductivity or Seebeck coefficient.", "While one sign of carrier conducts, the coefficient depends on how the relaxation time changes with energy, and not on its length. The second set of values has scattering in proportion to the density of states, which in doped crystals missed measurements by more, nearly always falling short, and sometimes had the wrong sign.", "The highest power factor is sought among the dopings of 10¹⁷ to 10²¹ per cm³ that give the coefficient the carriers' own sign, and leave the Fermi level within 0.5 eV of the gap.", "Doping only moves the Fermi level in the static crystal's bands, which is crude at 10²¹ per cm³. Phonon drag and polarons are left out, and whether the crystal can be so doped or so heated isn't calculated.", "The remaining notes are on the crystal's structure and ground state.", "The measured crystal that matches it was made under high pressure, and may be only metastable at normal pressure.", "The gap in r²SCAN is typically 20 to 30% too narrow, by our tests."], "caution": "Some of these results are doubtful; see the notes after them.", "structure": {"cell": {"a": 14.376, "b": 5.403, "c": 5.227}, "sites": [["Ca", "8c", 0.1073, 0.0245, 0], ["Al", "4a", 0, 0, 0.4937], ["Al", "4b", 0.25, 0.5745, 0.043], ["O", "4b", 0.25, 0.6364, 0.3795], ["O", "8c", 0.0103, 0.7477, 0.2448], ["O", "8c", 0.1412, 0.0561, 0.4794]], "relaxed_in": "r²SCAN", "starting_structure": "a measured one from the Crystallography Open Database"}, "values": {"net_doping_per_cm3": [1e+18, 1e+19, 1e+20, 1e+21], "seebeck_coefficient_microvolt_per_K": {"300 K": [591, 393, 196, 40], "600 K": [654, 456, 258, 81], "900 K": [695, 496, 299, 116]}, "seebeck_coefficient_with_scattering_by_density_of_states_microvolt_per_K": {"300 K": [583, 384, 188, 28], "600 K": [640, 442, 244, 57], "900 K": [672, 473, 275, 81]}, "seebeck_coefficient_by_axis_microvolt_per_K": {"a": {"300 K": [582, 385, 196, 84], "600 K": [723, 540, 359, 296], "900 K": [1102, 926, 734, 548]}, "b": {"300 K": [587, 388, 191, 31], "600 K": [644, 445, 247, 62], "900 K": [676, 478, 280, 87]}, "c": {"300 K": [594, 395, 198, 44], "600 K": [659, 461, 263, 88], "900 K": [703, 504, 307, 126]}}, "conductivity_over_relaxation_time_1e18_per_ohm_m_s": {"300 K": [0.022, 0.22, 2.2, 19], "600 K": [0.021, 0.21, 2.1, 19], "900 K": [0.02, 0.2, 2.0, 18]}, "conductivity_over_relaxation_time_by_axis_1e18_per_ohm_m_s": {"a": {"300 K": [2.9e-06, 2.8e-05, 0.00027, 0.0033], "600 K": [3.1e-06, 3.2e-05, 0.00032, 0.0059], "900 K": [9.4e-06, 9.9e-05, 0.0011, 0.024]}, "b": {"300 K": [0.022, 0.22, 2.2, 17], "600 K": [0.02, 0.2, 2.0, 16], "900 K": [0.018, 0.18, 1.7, 14]}, "c": {"300 K": [0.043, 0.43, 4.3, 41], "600 K": [0.042, 0.42, 4.2, 40], "900 K": [0.041, 0.41, 4.1, 40]}}, "fermi_level_below_the_valence_band_top_eV": {"300 K": [-0.13, -0.07, 0.0, 0.18], "600 K": [-0.29, -0.17, -0.04, 0.17], "900 K": [-0.47, -0.29, -0.1, 0.15]}, "conductivity_mass_in_electron_masses": {"300 K": [1.3, 1.3, 1.3, 1.5], "600 K": [1.4, 1.4, 1.4, 1.5], "900 K": [1.4, 1.4, 1.4, 1.6]}, "seebeck_mass_in_electron_masses": {"300 K": [2.1, 2.1, 2.0, 1.4], "600 K": [1.7, 1.7, 1.7, 1.4], "900 K": [1.6, 1.6, 1.6, 1.4]}, "highest_power_factor_over_relaxation_time_1e10_W_per_m_K2_s": {"300 K": 8.5, "600 K": 17, "900 K": 26}, "doping_at_that_power_factor_per_cm3": {"300 K": 1e+20, "600 K": 3e+20, "900 K": 5e+20}, "seebeck_coefficient_at_that_power_factor_microvolt_per_K": {"300 K": 170, "600 K": 168, "900 K": 163}, "gap_of_these_bands_eV": 5.3}, "ground_state": {"method": "r²SCAN", "program": "dft", "energy_above_hull_meV_per_atom": 0, "magnetic_order": "none"}, "notes_on_the_results": {"notes": ["The bands are r²SCAN's, corrected by a fit to HSE06's own levels at 41 k-points. Near the edges the fit misses a point that is left out of it by about 1 meV, on average.", "The bands have a gap of 5.30 eV, against a gap of 4.34 eV in r²SCAN with spin–orbit coupling.", "Within 0.3 eV of their top, the valence bands have maxima at Γ (one valley).", "The values without an axis are for grains of all orientations side by side. It can conduct under 5% as well along a as it does at best, so the coefficient there is of little use."]}, "run_times": {"this_property": ["r²SCAN+SOC single point with band energies, 4 runs (18 atoms, 72 k-points): from 21 s (bands at 11 k-points) to 65 s (bands at 89 k-points) on 16 vCPUs (AMD EPYC), summing to 3.0 min.", "Gaussian-process model of a hybrid's correction to the bands, 3 runs: 2 s each on 4 vCPUs (AMD EPYC), summing to 6 s.", "HSE06+SOC single point with band energies, 2 runs (18 atoms, 32 k-points, light settings): 12 min (bands at 12 k-points) and 23 min (bands at 18 k-points) on 16 vCPUs.", "BoltzTraP2, band interpolation and Boltzmann transport (18 atoms, 14 bands, 191 irreducible k-points): 5 s on 4 vCPUs (AMD EPYC).", "BoltzTraP2, band interpolation and search for valleys (18 atoms, 14 bands, 191 irreducible k-points): 2 s on 4 vCPUs (AMD EPYC).", "Together these used 10 vCPU-hours."]}}